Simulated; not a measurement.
{"formula": "CuAs2O4", "space_group": "P4_2/mbc", "property": "the elastic constants, and the bulk, shear and Young's moduli", "method": {"name": "small strains, starting from the crystal as relaxed in LAK", "program": "VASP 6.6.1", "run_in": "LAK", "as_run": ["VASP strained the relaxed crystal, in LAK."], "by_quantity": ["bulk modulus: LAK, Hill's mean"], "in_general": "The cell is strained slightly along each independent direction, its atoms are relaxed, and the elastic constants are read from the stresses, in the ground state's own method and magnetic order. The moduli are Hill's means for a dense polycrystal at 0 K. They say how a perfect crystal gives at first, and nothing of when it yields or breaks. Our DFT code, VASP or ABINIT gives the forces and stresses, and our own scripts fit the constants to them. Outside our DFT code they also relax the atoms, and they correct VASP's stress for its cutoff.", "caveats": ["The moduli of chains, molecules or separate atoms can depend strongly on how dispersion forces are treated. In our tests on seven such crystals, rVV10 multiplied r²SCAN's bulk modulus by 1.0 to 2.1, most in a noble gas and least in those with hydrogen bonds."]}, "notes": ["VASP strained the relaxed crystal, in LAK.", "The moduli of chains, molecules or separate atoms can depend strongly on how dispersion forces are treated. In our tests on seven such crystals, rVV10 multiplied r²SCAN's bulk modulus by 1.0 to 2.1, most in a noble gas and least in those with hydrogen bonds."], "caution": "Some of these results are doubtful; see the notes after them.", "structure": {"cell": {"a": 8.756, "c": 5.614}, "sites": [["Cu", "4d", 0, 0.5, 0.25], ["As", "8h", 0.159, 0.203, 0], ["O", "8g", 0.2056, 0.7056, 0.25], ["O", "8h", 0.12, 0.4019, 0]], "relaxed_in": "LAK", "starting_structure": "a measured one from the Crystallography Open Database"}, "values": {"bulk_modulus_in_GPa": 39, "shear_modulus_in_GPa": 20, "Young's_modulus_in_GPa": 51}, "notes_on_the_results": {"notes": ["Elastic constants in GPa (atoms relaxed under strains of about 1%, x along a and y in the plane of a and b): C₁₁ = 43.1, C₁₂ = 28.5, C₁₃ = 21.5, C₃₃ = 158, C₄₄ = 16.3, C₆₆ = 30.7.", "A polycrystal, by Hill's mean: bulk modulus 38.7 GPa, shear modulus 20.0 GPa, Young's modulus 51.1 GPa, Poisson's ratio 0.28. The crystal is so anisotropic that the mean is only a rough guide, since Reuss's and Voigt's bounds put the shear modulus between 15.8 and 24.2 GPa."]}, "run_times": {"this_calculation": ["The learned potential PET-OMat, finite-difference Hessian to precondition DFT's relaxation, 5 runs (28 atoms): 10 to 12 s each on 4 vCPUs (AMD EPYC), summing to 55 s.", "VASP, LAK relaxation in a fixed cell for the elastic constants, 3 runs (28 atoms, 54 k-points, spin-polarised): from 20 min (6 steps) to 65 min (11 steps) on 32 vCPUs, summing to 2.1 h.", "VASP, LAK relaxation in a fixed cell for the elastic constants, 2 runs (28 atoms, 54 k-points, spin-polarised): 8.9 min (2 steps) and 34 min (8 steps) on 16 vCPUs (AMD EPYC).", "Together these used 79 vCPU-hours."]}}